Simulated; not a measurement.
{"formula": "ZrTi2Au", "space_group": "P4_2/mmc", "property": "Bader charges", "method": {"name": "r²SCAN, with Bader's analysis of the density", "program": "our DFT code", "known_error": "In our tests on over 100 crystals, our DFT code's and VASP's mean charges of an element differed by 0.01 e in the median, and by about 0.3 e at most, in perchlorates, where our DFT code's match a calculation with all the electrons."}, "notes": ["A Bader charge is not an oxidation state: in a salt it's usually smaller, and in an alloy it also counts how the atoms share the space.", "Our own script averages the atoms' charges, and gives any maximum of the density on a bond between two like atoms of a non-metal or metalloid to those atoms.", "Electrons between the atoms, as in an electride, count as an atom's unless the density has a maximum there.", "The values leave out spin–orbit coupling."], "caution": "The crystal's structure or ground state is in some doubt; see the notes after the results.", "structure": {"cell": {"a": 5.239, "c": 5.274}, "sites": [["Zr", "2e", 0, 0, 0.25], ["Ti", "4k", 0.2564, 0.5, 0.5], ["Au", "2c", 0, 0.5, 0]], "relaxed_in": "r²SCAN", "starting_structure": "a calculated one from the Open Quantum Materials Database"}, "values": {"mean_charges_e": {"Zr": 0.82, "Ti": 0.81, "Au": -2.45}, "mean_basin_volumes_Å3": {"Zr": 16.5, "Ti": 13.7, "Au": 28.6}}, "ground_state": {"method": "r²SCAN", "program": "our DFT code", "energy_above_hull_meV_per_atom": 52, "magnetic_order": "antiferromagnetic"}, "notes_on_the_results": {"notes": ["The remaining notes are on the crystal's structure and ground state.", "DFT often gives a metal weak moments that the real one lacks, so this one's may not be real."]}, "run_times": {"this_property": ["Our DFT code, r²SCAN single point with Bader charges (16 atoms, 300 k-points, spin-polarised): 24 s on 16 vCPUs (AMD EPYC)."]}}